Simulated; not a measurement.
{"formula": "MgHgTe2", "space_group": "I-42d", "property": "Seebeck coefficient against doping and temperature", "of": {"carriers": "holes"}, "method": {"name": "Boltzmann equation at a constant relaxation time, on HSE06's bands with spin–orbit coupling, as our own script fitted them to its levels and r²SCAN's", "program": "The DFT code and BoltzTraP2 26.3.1", "known_error": "In our only tests with gaps over 1 eV in r²SCAN, on three oxides and TiCoSb, whose gaps reach 2.2 eV, it fell short of all 14 measured coefficients, typically by a third."}, "notes": ["BoltzTraP2 interpolated the bands from 126 k-points that symmetry leaves distinct, and misses further points near the edges by about 1 meV.", "Each mass is that of one parabolic band with as many holes and the same conductivity or Seebeck coefficient.", "The values without an axis are for grains of all orientations side by side.", "While one sign of carrier conducts, the coefficient depends on how the relaxation time changes with energy, and not on its length. The second set of values has scattering in proportion to the density of states, which in doped crystals missed measurements by more, nearly always falling short, and sometimes had the wrong sign.", "The highest power factor is sought among the dopings of 10¹⁷ to 10²¹ per cm³ that give the coefficient the carriers' own sign, and leave the Fermi level within 0.5 eV of the gap.", "Doping only moves the Fermi level in the static crystal's bands, which is crude at 10²¹ per cm³. Phonon drag and polarons are left out, and whether the crystal can be so doped or so heated isn't calculated.", "The remaining notes are on the crystal's structure and ground state.", "The gap in r²SCAN+rVV10 is typically 20 to 30% too narrow, by our tests.", "With spin–orbit coupling a gap in r²SCAN+rVV10 is usually too narrow, so it needn't be nearer the real one than the gap without."], "structure": {"cell": {"a": 6.464, "c": 13.029}, "sites": [["Mg", "4a", 0, 0, 0], ["Hg", "4b", 0, 0, 0.5], ["Te", "8d", 0.2431, 0.25, 0.125]], "relaxed_in": "r²SCAN+rVV10", "starting_structure": "a calculated one from the Alexandria database"}, "values": {"net_doping_per_cm3": [1e+18, 1e+19, 1e+20, 1e+21], "seebeck_coefficient_microvolt_per_K": {"300 K": [489, 294, 122, 34], "600 K": [583, 386, 199, 70], "900 K": [642, 444, 252, 100]}, "seebeck_coefficient_with_scattering_by_density_of_states_microvolt_per_K": {"300 K": [430, 239, 82, 9], "600 K": [524, 328, 145, 26], "900 K": [574, 380, 190, 44]}, "seebeck_coefficient_by_axis_microvolt_per_K": {"a": {"300 K": [489, 294, 121, 34], "600 K": [583, 386, 198, 68], "900 K": [640, 442, 250, 95]}, "c": {"300 K": [489, 294, 123, 34], "600 K": [584, 387, 200, 74], "900 K": [644, 447, 255, 109]}}, "conductivity_over_relaxation_time_1e18_per_ohm_m_s": {"300 K": [0.045, 0.45, 4.3, 34], "600 K": [0.042, 0.42, 4.1, 34], "900 K": [0.039, 0.39, 3.9, 33]}, "conductivity_over_relaxation_time_by_axis_1e18_per_ohm_m_s": {"a": {"300 K": [0.045, 0.44, 4.3, 34], "600 K": [0.042, 0.42, 4.1, 33], "900 K": [0.039, 0.39, 3.8, 32]}, "c": {"300 K": [0.045, 0.45, 4.4, 35], "600 K": [0.043, 0.43, 4.2, 35], "900 K": [0.04, 0.4, 4.0, 34]}}, "undoped_seebeck_coefficient_microvolt_per_K": {"900 K": -477}, "undoped_seebeck_coefficient_with_scattering_by_density_of_states_microvolt_per_K": {"900 K": -756}, "undoped_seebeck_coefficient_by_axis_microvolt_per_K": {"a": {"900 K": -487}, "c": {"900 K": -457}}, "undoped_conductivity_over_relaxation_time_1e18_per_ohm_m_s": {"900 K": 0.00097}, "undoped_conductivity_over_relaxation_time_by_axis_1e18_per_ohm_m_s": {"a": {"900 K": 0.00098}, "c": {"900 K": 0.00094}}, "undoped_carriers_of_each_sign_per_cm3": {"900 K": 4600000000000000.0}, "fermi_level_below_the_valence_band_top_eV": {"300 K": [-0.08, -0.02, 0.07, 0.32], "600 K": [-0.22, -0.1, 0.04, 0.31], "900 K": [-0.38, -0.2, -0.01, 0.29]}, "conductivity_mass_in_electron_masses": {"300 K": [0.63, 0.63, 0.65, 0.82], "600 K": [0.67, 0.67, 0.68, 0.83], "900 K": [0.71, 0.72, 0.73, 0.86]}, "seebeck_mass_in_electron_masses": {"300 K": [0.96, 0.97, 0.99, 1.2], "600 K": [1.0, 1.0, 1.0, 1.2], "900 K": [1.1, 1.1, 1.1, 1.2]}, "highest_power_factor_over_relaxation_time_1e10_W_per_m_K2_s": {"300 K": 6.5, "600 K": 18, "900 K": 34}, "doping_at_that_power_factor_per_cm3": {"300 K": 9e+19, "600 K": 3e+20, "900 K": 6e+20}, "seebeck_coefficient_at_that_power_factor_microvolt_per_K": {"300 K": 131, "600 K": 133, "900 K": 126}, "gap_of_these_bands_eV": 1.37}, "ground_state": {"method": "r²SCAN+rVV10", "program": "dft", "energy_above_hull_meV_per_atom": 15, "magnetic_order": "none"}, "notes_on_the_results": {"notes": ["The bands are r²SCAN's, corrected by a fit to HSE06's own levels at 35 k-points. Near the edges the fit misses a point that is left out of it by about 2 meV, on average.", "The bands have a gap of 1.37 eV, against a gap of 1.05 eV in r²SCAN with spin–orbit coupling.", "Within 0.3 eV of their top, the valence bands have maxima at Γ (one valley, shared by 2 bands).", "The undoped values hang on the gap, and the coefficient above all on the assumption that electrons and holes have the same relaxation time. At 900 K they hold only for a perfect crystal, since a real one's defects can outnumber so few carriers. At 300 and 600 K the gap is too wide for the sums to give them."]}, "run_times": {"this_property": ["r²SCAN single point, 2 runs (8 atoms): 9 s (32 k-points) and 13 s (147 k-points) on 4 vCPUs (AMD EPYC).", "r²SCAN single point with band energies, 2 runs (8 atoms, 32 k-points): 9 s (bands at 3 k-points) and 13 s (bands at 39 k-points) on 4 vCPUs (AMD EPYC).", "r²SCAN+SOC single point with band energies, 4 runs (8 atoms, 32 k-points): from 13 s (bands at 17 k-points) to 30 s (bands at 70 k-points) on 16 vCPUs (AMD EPYC), summing to 79 s.", "r²SCAN+SOC single point with band energies (8 atoms, 32 k-points, bands at 5 k-points): 21 s on 4 vCPUs (AMD EPYC).", "Gaussian-process model of a hybrid's correction to the bands, 3 runs: 1 to 2 s each on 4 vCPUs (AMD EPYC), summing to 5 s.", "HSE06+SOC single point with band energies, 2 runs (8 atoms, 16 k-points, light settings): 2.8 min (bands at 12 k-points) and 3.1 min (bands at 18 k-points) on 16 vCPUs (AMD EPYC).", "BoltzTraP2, band interpolation and Boltzmann transport (8 atoms, 12 bands, 126 irreducible k-points): 7 s on 4 vCPUs (AMD EPYC).", "BoltzTraP2, band interpolation and search for valleys (8 atoms, 12 bands, 126 irreducible k-points): 6 s on 4 vCPUs (AMD EPYC).", "Together these used 2.0 vCPU-hours."]}}